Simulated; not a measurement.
{"formula": "Hf3GeO8", "space_group": "I-42m", "property": "infrared spectrum", "method": {"name": "r²SCAN, from the harmonic vibrations at Γ and the Born charges", "program": "dft", "known_error": "In our tests of r²SCAN on 200 measured infrared and Raman lines of 41 crystals, half of the frequencies were within 1.6% and nine in ten within 7%, soft ones worst, but no intensity was compared with a measurement."}, "notes": ["By symmetry, the optical modes are 4A1 + 3B1, seen in Raman spectra alone; 6B2 + 9E, seen in both Raman and infrared spectra; and 2A2, seen in neither.", "The lines are at their harmonic, transverse frequencies. Stability away from Γ wasn't calculated. Only some are described one by one, mostly the strongest. Intensities are areas, averaged over directions and for a mole of the formula as it's written. A relative one has the largest as 100, and is null where symmetry forbids the line. Brackets give the direction of the field that is absorbed. Only the main shares of the kinetic energy are given. A line with no motion named may still stretch bonds.", "The values leave out spin–orbit coupling.", "The remaining notes are on the crystal's structure and ground state.", "The gap in r²SCAN is typically 20 to 30% too narrow, by our tests."], "structure": {"cell": {"a": 4.984, "c": 10.441}, "sites": [["Hf", "2a", 0, 0, 0], ["Hf", "4d", 0, 0.5, 0.25], ["Ge", "2b", 0, 0, 0.5], ["O", "8i", 0.1966, 0.1966, 0.1599], ["O", "8i", 0.2148, 0.2148, 0.4113]], "relaxed_in": "r²SCAN", "starting_structure": "a calculated one from the Materials Project"}, "values": {"infrared_active_lines": 15, "strongest_line_cm-1": 569, "its_intensity_km_per_mol": 3727, "total_intensity_km_per_mol": 11243, "highest_polar_longitudinal_frequency_cm-1": 795, "lines": [{"frequency_cm-1": 89, "symmetry": "B1", "relative_intensity": null, "raman_active": true, "kinetic_energy": "Hf 91%"}, {"frequency_cm-1": 110, "symmetry": "E (⊥ c)", "relative_intensity": 12, "raman_active": true, "kinetic_energy": "Hf 72%, O 23%"}, {"frequency_cm-1": 191, "symmetry": "E (⊥ c)", "relative_intensity": 23, "raman_active": true, "kinetic_energy": "Hf 55%, O 44%"}, {"frequency_cm-1": 201, "symmetry": "E (⊥ c)", "relative_intensity": 26, "raman_active": true, "kinetic_energy": "Hf 70%, O 30%"}, {"frequency_cm-1": 268, "symmetry": "B2 (∥ c)", "relative_intensity": 32, "raman_active": true, "kinetic_energy": "O 88%"}, {"frequency_cm-1": 383, "symmetry": "E (⊥ c)", "relative_intensity": 21, "raman_active": true, "kinetic_energy": "O 95%", "motion": "turns GeO₄ groups"}, {"frequency_cm-1": 425, "symmetry": "E (⊥ c)", "relative_intensity": 24, "raman_active": true, "kinetic_energy": "O 86%", "motion": "bends GeO₄ groups"}, {"frequency_cm-1": 482, "symmetry": "B2 (∥ c)", "relative_intensity": 41, "raman_active": true, "kinetic_energy": "O 86%", "motion": "stretches Hf–O"}, {"frequency_cm-1": 569, "symmetry": "E (⊥ c)", "relative_intensity": 100, "raman_active": true, "kinetic_energy": "O 92%", "motion": "stretches Hf–O"}, {"frequency_cm-1": 771, "symmetry": "A1", "relative_intensity": null, "raman_active": true, "kinetic_energy": "O 100%", "motion": "stretches Ge–O symmetrically"}], "all_absorbing_lines_cm-1": [110, 174, 191, 201, 234, 237, 268, 383, 425, 482, 508, 569, 571, 732, 760], "their_relative_intensities": [12, 1, 23, 26, 1, 3, 32, 21, 24, 41, 4, 100, 7, 1, 6]}, "ground_state": {"method": "r²SCAN", "program": "dft", "energy_above_hull_meV_per_atom": 12, "magnetic_order": "none"}, "notes_on_the_results": {"notes": ["The Born charges, as means over directions and each element's atoms, are 5.22 for Hf, 3.79 for Ge and −2.43 for O."]}, "run_times": {"this_property": ["r²SCAN DFPT Γ-point phonons, permittivity and Born charges with their ground state (12 atoms, 75 k-points, 144-point k-mesh for the field's response in a reduced basis): 3.2 min on 16 vCPUs (AMD EPYC)."]}}